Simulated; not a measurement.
{"formula": "La3PdAu2Hg2In", "space_group": "Amm2", "property": "orbital make-up of the electronic states", "method": {"name": "r²SCAN, with Löwdin's projections of the states", "program": "our DFT code", "known_error": "In our tests on 61 crystals, our DFT code and VASP agreed within 0.05 eV on a centre and 1 point on a share nine times in ten, but another choice of orbitals often changes a share by 10 to 60% of itself, and typically moves a centre by 0.1 eV, or by 0.3 for an early metal's d and 0.7 for a metal's p."}, "notes": ["Our DFT code projects the states on free atoms' orbitals, made orthogonal by Löwdin's method, and our own script averages over energy, so counts and shares are approximate.", "A shell's centre is the mean energy of the middle 80% of its filled states, over all its element's atoms, and its marks are the means around their 10% and 90% points. Its count includes its share of the bonds, so a formally empty shell has one too.", "Energies are from the Fermi level, and states are counted down to −12 eV, or −17 for La 5d, Hg 5d, In 5s and In 5p. A shell may have gaps between its marks, so its centre is a mean and needn't be a level. Weight in a distant band can pull a mark far out, and the centre too.", "Densities of states are of both spins, and are converged to about 5%, except beside narrow peaks and in dips. Those at the Fermi level are averaged over about 0.1 eV, so beside a steep edge they take in its tail.", "The rest of the states lies in shells that aren't named, such as most elements' outer s, or in no orbital, as between the atoms. Most metals' empty p shells aren't projected on, so their neighbours' counts and shares take in part of that weight.", "The d shell of La is wide enough to take in part of the neighbours' states, so its weight in the filled states and at the Fermi level can be too high.", "The f shell of La is empty in the free atom, so its count is mixed in from other states, and its weight in the filled states and at the Fermi level depends much on the projection.", "These states are calculated without spin–orbit coupling, which would split Au 5d, Hg 5d and In 5p."], "values": {"filled_shells": {"La 5d": {"electrons_per_atom": 2.3, "centre_eV": -2.38, "lower_mark_eV": -6.2, "upper_mark_eV": -0.2}, "La 4f": {"electrons_per_atom": 0.2, "centre_eV": -1.85, "lower_mark_eV": -5.6, "upper_mark_eV": -0.1}, "Pd 4d": {"electrons_per_atom": 9.4, "centre_eV": -2.92, "lower_mark_eV": -4.1, "upper_mark_eV": -2.1}, "Au 5d": {"electrons_per_atom": 9.5, "centre_eV": -5.05, "lower_mark_eV": -5.7, "upper_mark_eV": -4.5}, "Hg 5d": {"electrons_per_atom": 9.9, "centre_eV": -7.59, "lower_mark_eV": -7.8, "upper_mark_eV": -7.0}, "In 5s": {"electrons_per_atom": 1.3, "centre_eV": -5.55, "lower_mark_eV": -7.6, "upper_mark_eV": -1.8}, "In 5p": {"electrons_per_atom": 2.2, "centre_eV": -2.27, "lower_mark_eV": -5.4, "upper_mark_eV": -0.3}}, "states_at_the_fermi_level_per_eV_per_atom": 0.67, "mean_states_per_eV_per_atom_in_ranges_from_the_fermi_level": {"−1.5 to 0 eV": 0.52, "−0.3 to 0 eV": 0.68, "0 to 0.3 eV": 0.63, "0 to 1.5 eV": 0.7}, "shares_at_the_fermi_level_percent": {"La 5d": 49, "In 5p": 11, "La 4f": 6, "Pd 4d": 3, "Au 5d": 2, "In 5s": 1, "Hg 5d": 1, "the rest": 27}, "states_at_the_fermi_level_per_eV_per_atom_of_its_element": {"La 5d": 0.99, "La 4f": 0.13, "Pd 4d": 0.18, "Au 5d": 0.052, "Hg 5d": 0.017, "In 5s": 0.054, "In 5p": 0.66}}, "structure": {"cell": {"a": 4.054, "b": 13.962, "c": 7.892}, "sites": [["La", "2a", 0, 0, 0], ["La", "4d", 0, 0.205, 0.4074], ["Pd", "2a", 0, 0, 0.5953], ["Au", "4e", 0.5, 0.1615, 0.1124], ["Hg", "4e", 0.5, 0.1282, 0.7306], ["In", "2b", 0.5, 0, 0.3618]], "relaxed_in": "r²SCAN", "starting_structure": "a calculated one from the Open Quantum Materials Database"}, "ground_state": {"method": "r²SCAN", "program": "our DFT code", "energy_above_hull_meV_per_atom": 0, "magnetic_order": "none"}, "notes_on_the_results": {"notes": ["Within 1.5 eV of the Fermi level the density of states, per eV and atom and averaged over about 0.1 eV, is highest (1.10) at +1.45 eV. Within 1.5 eV of the Fermi level it is lowest (0.27) at −1.45 eV."]}, "run_times": {"this_property": ["Our DFT code, r²SCAN single point with density of states (9 atoms, 225 k-points, 1,600-point k-mesh for the density of states): 40 s on 16 vCPUs (AMD EPYC)."]}}